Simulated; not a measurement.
{"formula": "Rb3Ce3USe8", "space_group": "R-3m", "property": "magnetic ground state among collinear orders", "method": {"name": "r²SCAN+rVV10", "program": "dft", "known_error": "On compounds of Ce, Yb and the actinides in our tests, it told rightly whether a magnet has a net moment or is an antiferromagnet in 29 of 41, and gave moments to 30 of 43 that have no magnetic order. Its competing phases and elements may have used any of our builds. Put on one zero, their energies agreed within 0.13 meV per atom in nine of ten, but about one magnetic run in fifty ended in another state."}, "notes": ["The moments are spins alone, and a site's is that within a sphere whose radius is about 0.4 of its atom's shortest bond.", "A label such as Se2 counts that element's sites, in the structure's order.", "r²SCAN leaves the 4f electron of trivalent Ce at the Fermi level, which can make an insulator a metal. A partly filled 4f shell has several states in r²SCAN, and a calculation can end in one that is up to 0.1 eV per atom above the lowest.", "A partly filled 5f shell has several states in r²SCAN, and a calculation can end in one that is up to 0.1 eV per atom above the lowest, with another gap and another ranking of the magnetic orders.", "The moments on uranium are the spins alone, without the orbital moment, which opposes the spin and is usually as large or larger. The real moments on uranium, and their order, may be quite different, or they may vanish.", "r²SCAN puts the filled 5f levels of uranium too high and the empty ones too low, so the real gap may be much wider than r²SCAN's.", "The moment on Ce is the spin alone, without the orbital moment, which opposes the spin and is usually larger."], "caution": "Some of these results are doubtful; see the notes after them.", "structure": {"cell": {"a": 8.676, "c": 23.89}, "sites": [["Rb", "9d", 0.5, 0, 0.5], ["Ce", "9e", 0.5, 0, 0], ["U", "3a", 0, 0, 0], ["Se", "6c", 0, 0, 0.2659], ["Se", "18h", 0.1603, 0.8397, 0.0649]], "relaxed_in": "r²SCAN+rVV10", "starting_structure": "a calculated one from the Alexandria database"}, "values": {"magnetic_order": "ferromagnetic", "kind_of_order_is_decided_in_this_method": false, "net_moment_μB_per_formula_unit": 5.0, "magnetisation_T": 0.11, "site_moments_μB": {"Ce": 1.01, "U": 2.0, "Se2": -0.04}, "list_of_orders": [{"order": "spins opposed in 2/3 of the Ce–Ce pairs at 4.34 Å, 1/3 of the Ce–U pairs at 4.34 Å and all at 8.35 Å", "energy_meV_per_magnetic_atom": -0.1}, {"order": "spins opposed in 2/3 of the Ce–Ce pairs at 4.34 Å, 1/3 of the Ce–U pairs at 4.34 Å and none at 8.35 Å", "energy_meV_per_magnetic_atom": -0.1}, {"order": "parallel spins", "energy_meV_per_magnetic_atom": 0}, {"order": "Ce opposed to U (spins opposed in none of the Ce–Ce pairs at 4.34 Å, all of the Ce–U pairs at 4.34 Å and all at 8.35 Å)", "energy_meV_per_magnetic_atom": 1.7}]}, "ground_state": {"method": "r²SCAN+rVV10", "program": "dft", "energy_above_hull_meV_per_atom": null}, "notes_on_the_results": {"notes": ["By their coarse meshes of k-points, the list's energies can be several meV off.", "The magnetic order is undecided, since the lowest states are too close to rank with confidence. One of them has opposed spins and no net moment, and the values are for another.", "No state is clearly lower than this one, of those found from 17 collinear starts. The list's distances and energies, per Ce or U atom, are from rougher runs with fewer k-points, on the structure relaxed from parallel spins. With the full k-points, and relaxed only where that promised a gain, the best other state (spins opposed in 2/3 of the Ce–Ce pairs at 4.34 Å, 1/3 of Ce–U at 4.34 Å and none at 8.35 Å) lies 0.1 meV per Ce or U atom lower. That is so slight that parallel spins are shown by convention. The list leaves out further states, from 0.0 up.", "An order of the f orbitals strains the crystal by up to 0.2%, which is averaged out in the structure that is given.", "The f electrons can settle in several states here, and a plain start needn't reach the lowest. So after a first relaxation and search of the magnetic orders, the DFT code searched for it, on coarse settings and with no symmetry imposed. The r²SCAN+rVV10 structure and order were then found again, starting from that search's orbitals, which may have less symmetry than the structure that is given. A lower state may still exist, as in a larger cell. The starts and orders that this record tells of are the second search's. Each search of the orbitals was also tried with a negligible U, of 10⁻⁶ eV, which can change where it ends. The crystal isn't compared with competing phases, since their orbitals weren't searched in that way. The ground state wasn't run with spin–orbit coupling, since such a run can't be started from chosen orbitals here."]}}